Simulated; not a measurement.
{"formula": "CaZnOS", "space_group": "P6_3mc", "property": "electric field gradients and quadrupole couplings", "method": {"name": "r²SCAN", "program": "dft", "known_error": "In our tests on 74 crystals, 83 quadrupole couplings of various elements lay typically 10% from the measured ones, and within 25% four times in five, though small ones can be far off."}, "notes": ["The gradients are for atoms at rest. Vzz is the tensor's principal value of largest size. A coupling is the size of eQVzz/h, for the isotope's tabulated quadrupole moment Q (Stone, IAEA, INDC(NDS)-0833, 2021).", "The remaining notes are on the crystal's structure and ground state.", "The gap in r²SCAN is typically 20 to 30% too narrow, by our tests."], "values": {"sites": {"Ca": {"Vzz_1e21_V_per_m2": 4.94, "asymmetry": 0.0, "isotope": "43Ca", "quadrupole_coupling_size_MHz": 4.87, "highest_NQR_line_MHz": 1.04}, "Zn": {"Vzz_1e21_V_per_m2": -6.11, "asymmetry": 0.0, "Vzz_axis": "along c (towards a neighbouring O)", "isotope": "67Zn", "quadrupole_coupling_size_MHz": 18.0, "highest_NQR_line_MHz": 5.41}, "O": {"Vzz_1e21_V_per_m2": 5.05, "asymmetry": 0.0, "isotope": "17O", "quadrupole_coupling_size_MHz": 3.13, "highest_NQR_line_MHz": 0.938}, "S": {"Vzz_1e21_V_per_m2": -3.1, "asymmetry": 0.0, "isotope": "33S", "quadrupole_coupling_size_MHz": 5.2, "highest_NQR_line_MHz": 2.6}}}, "structure": {"cell": {"a": 3.75, "c": 11.332}, "sites": [["Ca", "2b", "1/3", "2/3", 0], ["Zn", "2a", 0, 0, 0.229], ["O", "2a", 0, 0, 0.0616], ["S", "2b", "1/3", "2/3", 0.3107]], "relaxed_in": "r²SCAN", "starting_structure": "a calculated one from the Materials Project"}, "ground_state": {"method": "r²SCAN", "program": "dft", "energy_above_hull_meV_per_atom": 5, "magnetic_order": "none"}, "run_times": {"this_property": ["r²SCAN single point with electric field gradients (8 atoms, 400 k-points): 6 s on 4 vCPUs (AMD EPYC)."]}}